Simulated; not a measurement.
{"material": "amorphous Hf₇₈Si₂₂ oxynitride with 50% N", "nominal_atomic_percent": {"Hf": 30.0, "N": 30.77, "O": 30.77, "Si": 8.46}, "how_its_cells_were_made": "The learned potential PET-MAD-S 1.6 cooled 6 melts of about 102 atoms (starting temperature 4100 to 4500 K) at 91 to 99 K/ps, with its pressure corrected to DFT's, to 45% of their starting temperature, and then to 300 K in a few ps. VASP, in r²SCAN+rVV10 without spin, then relaxed each glass's atoms and volume at 0 K. Springs kept the hot anions from pairing. So fast a quench leaves more disorder than a real glass has, and the composition may really crystallise or unmix.", "cell": "Number 4 of 6. One cell's values scatter about the glass's.", "atoms_in_the_cell": {"Hf": 31, "N": 32, "O": 32, "Si": 9}, "structure": {"method": "A learned potential's quench, last relaxed in r²SCAN+rVV10 by our DFT code.", "cubic_cell_side_angstrom": 11.049, "positions_angstrom": {"Hf": [[0.99, 4.78, 2.22], [4.62, 8.76, 4.07], [1.26, 1.03, 7.72], [5.97, 3.62, 3.47], [2.88, 3.39, 4.2], [8.85, 2.35, 2.18], [8.51, 11.03, 5.03], [1.09, 1.67, 1.74], [6.22, 8.0, 7.28], [10.5, 10.03, 2.41], [7.21, 2.6, 6.65], [0.24, 6.76, 8.21], [7.62, 5.34, 1.09], [10.19, 7.38, 0.45], [0.59, 8.92, 5.79], [6.32, 0.22, 1.15], [2.06, 4.13, 7.73], [2.1, 6.89, 0.13], [9.86, 3.68, 7.76], [7.12, 11.01, 8.28], [7.74, 5.8, 8.88], [4.93, 9.11, 10.15], [3.62, 1.48, 9.95], [2.45, 0.07, 4.2], [9.63, 0.29, 10.28], [4.95, 5.36, 5.95], [10.31, 4.09, 10.78], [6.94, 2.75, 9.93], [1.61, 9.35, 9.36], [3.54, 9.68, 6.95], [10.7, 2.69, 4.91]], "N": [[7.81, 7.83, 8.7], [0.53, 5.61, 0.45], [1.63, 10.82, 6.05], [7.85, 3.65, 8.33], [2.67, 8.98, 3.79], [4.37, 10.6, 5.25], [0.42, 7.82, 9.98], [2.64, 6.45, 2.21], [3.06, 8.64, 10.63], [4.7, 7.73, 5.89], [9.42, 9.37, 0.44], [5.4, 9.75, 8.19], [9.5, 1.33, 3.86], [6.47, 5.03, 10.4], [10.72, 3.28, 1.63], [0.45, 8.1, 1.96], [0.39, 2.64, 6.8], [4.94, 2.86, 10.68], [4.25, 1.92, 3.82], [8.13, 4.16, 3.01], [8.91, 3.68, 5.71], [1.21, 10.87, 2.54], [0.94, 7.24, 4.57], [5.38, 4.87, 1.74], [7.53, 0.71, 10.37], [4.27, 4.97, 3.97], [10.28, 8.27, 7.14], [1.91, 8.47, 7.51], [0.64, 4.43, 4.23], [9.05, 5.75, 10.73], [2.6, 2.38, 8.43], [8.39, 0.92, 6.8]], "O": [[8.99, 10.16, 8.7], [0.37, 11.0, 9.23], [8.11, 7.35, 1.62], [6.09, 1.68, 8.22], [10.02, 2.31, 9.56], [6.5, 9.15, 0.46], [1.41, 1.89, 4.02], [7.87, 10.13, 2.36], [10.12, 9.72, 4.47], [2.98, 10.84, 8.59], [2.13, 1.43, 0.12], [10.19, 0.79, 1.14], [6.47, 5.96, 7.23], [2.38, 3.43, 2.12], [6.75, 1.93, 2.13], [9.57, 6.04, 4.73], [5.32, 10.59, 2.89], [0.66, 5.53, 6.59], [3.84, 5.53, 10.67], [8.3, 3.36, 0.39], [5.76, 3.46, 5.59], [2.29, 6.13, 8.95], [9.51, 5.7, 7.92], [4.93, 7.28, 9.0], [4.2, 4.9, 7.97], [3.05, 4.17, 6.0], [4.78, 11.01, 10.91], [5.11, 7.39, 2.72], [6.7, 0.97, 4.75], [6.82, 5.46, 4.65], [0.34, 4.49, 8.98], [7.74, 9.33, 6.57]], "Si": [[4.31, 5.98, 2.62], [0.15, 5.84, 5.04], [1.69, 7.73, 3.11], [5.22, 0.59, 4.21], [8.37, 4.91, 4.59], [3.92, 6.04, 9.06], [7.96, 8.94, 1.21], [5.06, 4.47, 0.11], [8.85, 8.78, 7.8]]}}, "density": {"method": "The volume that VASP's r²SCAN+rVV10 gave after the learned potential's quench.", "known_error": "It was 4% from the measured density (root mean square) in 45 oxide glasses and dense films.", "g_per_cm3": 8.31}, "thermal_conductivity": {"method": "Calculated by the harmonic theory of Allen and Feldman, in r²SCAN+rVV10 without spin, by our plane-wave PAW DFT code. That relaxed the cell's atoms again at its volume, to 0.003 eV/Å, and found its force constants by perturbation theory, at 500 eV and Γ. They were interpolated to 4×4×4 wavevectors, with the long-ranged forces of the Born charges. A mode's diffusivity sums its couplings to the others by the heat flux, and we gave that sum's delta function a Gaussian's standard deviation of 1.2 meV, which is four spacings of the lower half of the modes. The modes have Bose–Einstein statistics, and the structure is frozen at every temperature. Anharmonicity, the long free paths of sound waves, any electrons' heat and a film's interfaces are left out.", "known_error": "It usually reads low, and it failed its check on films. For about 55 bulk oxide glasses at room temperature, it gave a median 0.8 of the measured value, and 0.65 to 1.1 for eight in ten. About a quarter of those were measured as diffusivities, which we multiplied by our own heat capacities. For 19 oxide and nitride films the median was 0.8 too, but that range was 0.5 to 1.6, and it predicted the changes between one laboratory's films no better than assuming none. In–Zn and In–Ga–Zn oxides read 0.45 to 0.75, and no oxide of Hf or Zr could be checked. Other temperatures are nearly unchecked, and the cold values can be much lower still, as Si₃N₄'s was at 100 K.", "at_300_k_w_per_m_k": 0.701, "along_x_y_and_z_at_300_k_w_per_m_k": [0.674, 0.713, 0.716], "by_temperature_w_per_m_k": {"100 K": 0.352, "150 K": 0.477, "200 K": 0.574, "250 K": 0.647, "300 K": 0.701, "400 K": 0.772, "500 K": 0.813, "600 K": 0.838}}, "dielectric_response": {"method": "Perturbation theory in r²SCAN+rVV10 by our DFT code, on a shifted 2×2×2 mesh, with the ions' part from the harmonic modes at Γ. One soft mode can dominate that part in a cell.", "known_error": "These weren't themselves checked against measurements. In 356 oxide cells both constants were a median 2% above those of a method in VASP, whose static constant erred by about 25% against measured oxides. That one was 1.6 to 1.8 times too high for five of nine films with much La or Zr, and only 0.4 to 0.6 of the four highest measured constants, those of Nb₂O₅, SrTa₂O₆, LaLuO₃ and a bismuth borate.", "electronic_dielectric_constant": 5.18, "static_dielectric_constant": 21.0, "mean_born_charges_e": {"Hf": 4.73, "N": -3.07, "O": -2.49, "Si": 3.48}}, "run_times": ["r²SCAN+rVV10 relaxation, perturbation theory with a field and Allen–Feldman sums in our DFT code (104 atoms): 963 s on 16 vCPUs (AMD EPYC)."]}